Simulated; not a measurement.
{"formula": "Pb2VO2(SeO3)2Cl", "space_group": "P2_1", "property": "relaxed structure and ground state", "method": {"name": "r²SCAN0", "program": "dft", "in_general": "The crystal is relaxed with density functional theory in a plane-wave PAW code, using r²SCAN0, a hybrid of r²SCAN with a quarter of exact exchange, with spin. DFT starts from a learned potential's guess (PET-MAD or PET-OMat) where that lies near the starting structure, and from the starting structure too where the guess goes far. A few collinear magnetic orders are tried wherever a moment survives, and the relaxation keeps the starting symmetry unless such an order lowers it. All this is at 0 K, for perfectly ordered crystals, without zero-point energy, spin–orbit coupling, a Hubbard U or long-range dispersion forces. Here r²SCAN relaxes each crystal first and searches its magnetic orders. r²SCAN0 then relaxes it again on a coarser k-mesh, and its energy is corrected to the usual mesh by the change that r²SCAN shows between the two. In HSE06, where we tested it, that leaves an error of about 2 meV per atom in an insulator, and up to 20 in a metal. Where both functionals give a crystal no moments and a gap of over 0.15 eV, and r²SCAN shows that the coarser mesh displaces its structure, that is corrected in the same way.", "caveats": ["Here k is in the reciprocal axes of the conventional cell. r²SCAN0 is meant for wide gaps. In our tests, those that it put under 5 eV were 0.8 eV too wide on average.", "Spin–orbit coupling, which is left out, may narrow this gap. In our tests on 186 insulators with lead, pooled over methods from PBE and r²SCAN to hybrids and G₀W₀, it took 0.3 eV off the gap in the median, and up to 1.4."]}, "values": {"volume_Å3_per_atom": 15.74, "density_g_per_cm3": 5.93, "band_gap_eV": 3.53, "least_direct_gap_eV": 3.69, "magnetic_order": "none"}, "structure": {"cell": {"a": 8.384, "b": 5.269, "c": 10.792, "beta": 112.43}, "sites": [["Pb", "2a", 0.1777, 0, 0.1847], ["Pb", "2a", 0.297, 0.4549, 0.4965], ["V", "2a", 0.3521, 0.4622, 0.9397], ["Se", "2a", 0.1267, 0.954, 0.8062], ["Se", "2a", 0.4889, 0.4481, 0.2746], ["Cl", "2a", 0.1193, 0.934, 0.4377], ["O", "2a", 0.0855, 0.4069, 0.2537], ["O", "2a", 0.1391, 0.2196, 0.8963], ["O", "2a", 0.1832, 0.7254, 0.9301], ["O", "2a", 0.3289, 0.3816, 0.1284], ["O", "2a", 0.3354, 0.495, 0.7891], ["O", "2a", 0.4164, 0.6967, 0.3359], ["O", "2a", 0.4407, 0.22, 0.367], ["O", "2a", 0.4757, 0.1455, 0.9717]], "relaxed_in": "r²SCAN0", "starting_structure": "a measured one from the Crystallography Open Database", "before_relaxation": {"space_group": "P2_1", "cell": {"a": 8.333, "b": 5.317, "c": 10.71, "beta": 111.7}, "sites": [["Pb", "2a", 0.1767, 0, 0.1829], ["Pb", "2a", 0.2927, 0.458, 0.5025], ["V", "2a", 0.3467, 0.4774, 0.9432], ["Se", "2a", 0.125, 0.9668, 0.808], ["Se", "2a", 0.4919, 0.4532, 0.2748], ["Cl", "2a", 0.1195, 0.9442, 0.4466], ["O", "2a", 0.0885, 0.4186, 0.2591], ["O", "2a", 0.1312, 0.2324, 0.8981], ["O", "2a", 0.174, 0.7419, 0.9349], ["O", "2a", 0.3269, 0.3834, 0.1282], ["O", "2a", 0.3293, 0.5123, 0.7878], ["O", "2a", 0.424, 0.7131, 0.3324], ["O", "2a", 0.4433, 0.233, 0.3738], ["O", "2a", 0.4784, 0.1561, 0.9692]]}}, "measured": ["Measured at an unlisted temperature: a = 8.333 Å, b = 5.317 Å, c = 10.710 Å and β = 111.70° (Cao et al., Inorganic Chemistry, 2014; COD 4340646). The relaxed volume is 0.1% smaller. In the measured cell, the relaxed fractional coordinates put every atom within 0.12 Å of its measured place."], "notes_on_the_results": {"notes": ["Relaxed Pb₂VO₂(SeO₃)₂Cl: space group P2_1, 28 atoms in the primitive cell, 15.74 Å³ per atom, 5.93 g/cm³", "Neighbours: Pb1 has 5 O at 2.49 to 2.87 Å and 1 Cl at 2.97 Å [2 more O at 3.04 to 3.12 Å]. Pb2 has 6 O at 2.49 to 3.06 Å and 2 Cl at 2.88 and 3.07 Å. V has 6 O (2 at 1.59 to 1.70 and 4 at 1.92 to 2.16 Å, the nearest two 104° apart) [VO₆ octahedron, uneven bonds, angles 73 to 104°]. Se1 and Se2 have 3 O at 1.66 to 1.73 Å [SeO₃ trigonal pyramid]. Cl has 3 Pb (1 at 2.88, 1 at 2.97 and 1 at 3.07 Å). O1 has 1 Se at 1.66 Å and 2 Pb at 2.49 and 2.56 Å. O2 and O4 have 1 Se at 1.67 to 1.68 Å, 1 V at 2.10 to 2.16 Å (Se–O–V 120 to 121°) and 1 Pb at 2.57 to 2.87 Å. O3 has 1 Se at 1.73 Å and 1 V at 1.96 Å (Se–O–V 121°). O5 has 1 V at 1.59 Å. O6 and O7 have 1 Se at 1.68 to 1.71 Å and 3 Pb at 2.49 to 2.75 Å. O8 has 2 V at 1.70 and 1.92 Å (151° apart). The shortest Pb–Se distance is 3.36 Å, V–V 3.51 Å and Pb–Pb 3.94 Å.", "DFT ends in this structure both from the starting structure and from a learned potential's guess. Those two relaxations were in r²SCAN, from whose result r²SCAN0 went on.", "Formation energy: −1.442 eV per atom, from fcc Pb (space group Fm-3m), bcc V (space group Im-3m), trigonal Se (space group P3_121), Cl₂ molecules and O₂ molecules.", "Magnetism: no moments.", "r²SCAN had relaxed the crystal to 15.87 Å³ per atom.", "Band gap (r²SCAN0): 3.53 eV, indirect, from a point near k = (0, 0.37, 0.5) to Γ. The least direct gap is 3.69 eV, at the zone-boundary point k = (0, 0, 0.5). Spin–orbit coupling, which is left out, may narrow this gap. In our tests on 186 insulators with lead, pooled over methods from PBE and r²SCAN to hybrids and G₀W₀, it took 0.3 eV off the gap in the median, and up to 1.4. On this structure r²SCAN's gap is 1.72 eV, and its least direct gap is 1.83 eV. Here k is in the reciprocal axes of the conventional cell. r²SCAN0 is meant for wide gaps. In our tests, those that it put under 5 eV were 0.8 eV too wide on average."]}, "run_times": {"this_calculation": ["The learned potential PET-OMat, first guess at the structure, which DFT may not use (28 atoms): 10 s on 4 vCPUs (Intel Xeon).", "r²SCAN single point, 4 runs (28 atoms): from 10 s (24 k-points, spin-polarised) to 22 s (96 k-points) on 16 vCPUs (AMD EPYC), summing to 62 s.", "r²SCAN single point (28 atoms, 12 k-points): 14 s on 4 vCPUs (Intel Xeon).", "r²SCAN relaxation, 2 runs (28 atoms): 11 s (12 k-points, 7 steps) and 25 s (24 k-points, 12 steps) on 16 vCPUs (AMD EPYC).", "r²SCAN0 relaxation (28 atoms, 12 k-points, 10 steps): 1.7 min on 16 vCPUs (AMD EPYC).", "r²SCAN single point with band energies, 2 runs (28 atoms, 24 k-points): 13 s (bands at 20 k-points) and 17 s (bands at 58 k-points) on 16 vCPUs (AMD EPYC).", "r²SCAN0 single point with band energies (28 atoms, 30 k-points, bands at 3 k-points): 89 s on 16 vCPUs (AMD EPYC).", "Together these used 87 vCPU-minutes."]}}